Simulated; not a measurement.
{"formula": "Cu5Au6In", "space_group": "P2/m", "property": "Bader charges", "method": {"name": "r²SCAN, with Bader's analysis of the density", "program": "our DFT code", "known_error": "In our tests on over 100 crystals, our DFT code's and VASP's mean charges of an element differed by 0.01 e in the median, and by about 0.3 e at most, in perchlorates, where our DFT code's match a calculation with all the electrons."}, "notes": ["Sites are numbered by element in the order of the structure's list, and are given only where an element's atoms differ by 0.05 e or more.", "A Bader charge is not an oxidation state: in a salt it's usually smaller, and in an alloy it also counts how the atoms share the space.", "Our own script averages the atoms' charges, and gives any maximum of the density on a bond between two like atoms of a non-metal or metalloid to those atoms.", "Electrons between the atoms, as in an electride, count as an atom's unless the density has a maximum there.", "The values leave out spin–orbit coupling."], "values": {"mean_charges_e": {"Cu": 0.34, "Au": -0.43, "In": 0.86}, "charges_of_unlike_sites_e": {"Cu1": 0.31, "Cu2": 0.36, "Cu3": 0.34, "Au1": -0.5, "Au2": -0.4}, "mean_basin_volumes_Å3": {"Cu": 11.3, "Au": 18.8, "In": 14.5}}, "structure": {"cell": {"a": 4.589, "b": 5.895, "c": 6.907, "beta": 100.1}, "sites": [["Cu", "1a", 0, 0, 0], ["Cu", "2m", 0.2999, 0, 0.6782], ["Cu", "2n", 0.3086, 0.5, 0.6732], ["Au", "2j", 0.5, 0.2387, 0], ["Au", "4o", 0.2025, 0.2452, 0.3513], ["In", "1b", 0, 0.5, 0]], "relaxed_in": "r²SCAN", "starting_structure": "a calculated one from the Alexandria database"}, "ground_state": {"method": "r²SCAN", "program": "our DFT code", "energy_above_hull_meV_per_atom": 27, "magnetic_order": "none"}, "run_times": {"this_property": ["Our DFT code, r²SCAN single point with Bader charges (12 atoms, 504 k-points): 28 s on 16 vCPUs (AMD EPYC)."]}}